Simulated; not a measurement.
{"formula": "Ho4FeGa12", "space_group": "Im-3m", "property": "orbital make-up of the electronic states", "method": {"name": "r²SCAN, with Löwdin's projections of the states", "program": "our DFT code", "known_error": "In our tests on 61 crystals, our DFT code and VASP agreed within 0.05 eV on a centre and 1 point on a share nine times in ten, but another choice of orbitals often changes a share by 10 to 60% of itself, and typically moves a centre by 0.1 eV, or by 0.3 for an early metal's d and 0.7 for a metal's p."}, "notes": ["Our DFT code projects the states on free atoms' orbitals, made orthogonal by Löwdin's method, and our own script averages over energy, so counts and shares are approximate.", "A shell's centre is the mean energy of the middle 80% of its filled states, over all its element's atoms, and its marks are the means around their 10% and 90% points. Its count includes its share of the bonds, so a formally empty shell has one too.", "Energies are from the Fermi level, and states are counted down to −12 eV, or −17 for Ho 5d, Ga 4s and Ga 4p. A shell may have gaps between its marks, so its centre is a mean and needn't be a level. Weight in a distant band can pull a mark far out, and the centre too.", "Densities of states are of both spins, and are converged to about 5%, except beside narrow peaks and in dips. Those at the Fermi level are averaged over about 0.1 eV, so beside a steep edge they take in its tail.", "The rest of the states lies in shells that aren't named, such as most elements' outer s, or in no orbital, as between the atoms. Most metals' empty p shells aren't projected on, so their neighbours' counts and shares take in part of that weight.", "The d shell of Ho is wide enough to take in part of the neighbours' states, so its weight in the filled states and at the Fermi level can be too high.", "The remaining notes are on the crystal's structure and ground state.", "Ho is calculated as trivalent, with its 4f electrons held in the core, so their moment and levels are left out. Its PAW file is pslibrary's, regenerated with an added f projector that was set by agreement with VASP.", "r²SCAN puts the magnetic metals Cr, Fe and Co too low in energy beside many of their compounds, so one that has been made can seem unstable, most of all where that element is among its competing phases.", "r²SCAN can give a metal moments that are too large, or that the real one lacks, and can choose the wrong order."], "values": {"filled_shells": {"Ho 5d": {"electrons_per_atom": 2.4, "centre_eV": -2.85, "lower_mark_eV": -7.1, "upper_mark_eV": -0.7}, "Fe 3d": {"electrons_per_atom": 6.8, "centre_eV": -2.69, "lower_mark_eV": -4.1, "upper_mark_eV": -1.0}, "Ga 4s": {"electrons_per_atom": 1.1, "centre_eV": -6.43, "lower_mark_eV": -9.9, "upper_mark_eV": -2.4}, "Ga 4p": {"electrons_per_atom": 2.0, "centre_eV": -3.47, "lower_mark_eV": -8.3, "upper_mark_eV": -0.9}}, "states_at_the_fermi_level_per_eV_per_atom": 0.25, "mean_states_per_eV_per_atom_in_ranges_from_the_fermi_level": {"−1.5 to 0 eV": 0.43, "−0.3 to 0 eV": 0.28, "0 to 0.3 eV": 0.35, "0 to 1.5 eV": 0.36}, "shares_at_the_fermi_level_percent": {"Ga 4p": 40, "Ho 5d": 22, "Fe 3d": 19, "Ga 4s": 15, "the rest": 4}, "states_at_the_fermi_level_per_eV_per_atom_of_its_element": {"Ho 5d": 0.23, "Fe 3d": 0.83, "Ga 4s": 0.053, "Ga 4p": 0.14}}, "structure": {"cell": {"a": 8.501}, "sites": [["Ho", "8c", 0.25, 0.25, 0.25], ["Fe", "2a", 0, 0, 0], ["Ga", "12d", 0.25, 0, 0.5], ["Ga", "12e", 0.2893, 0, 0]], "relaxed_in": "r²SCAN", "starting_structure": "a measured one from the Crystallography Open Database"}, "ground_state": {"method": "r²SCAN", "program": "our DFT code", "energy_above_hull_meV_per_atom": 2, "magnetic_order_without_4f_moments": "ferromagnetic"}, "notes_on_the_results": {"notes": ["Within 1.5 eV of the Fermi level the density of states, per eV and atom and averaged over about 0.1 eV, is highest (0.81) at −1.40 eV. Within 1.5 eV of the Fermi level it is lowest (0.25) at the Fermi level."]}, "run_times": {"this_property": ["Our DFT code, r²SCAN single point with density of states (17 atoms, 6×6×6 k-mesh, 11×11×11 k-mesh for the density of states, spin-polarised): 46 s on 16 vCPUs (AMD EPYC)."]}}